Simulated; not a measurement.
{"formula": "In2GaF8", "space_group": "C2/m", "property": "Bader charges", "method": {"name": "r²SCAN, with Bader's analysis of the density", "program": "our DFT code", "known_error": "In our tests on over 100 crystals, our DFT code's and VASP's mean charges of an element differed by 0.01 e in the median, and by about 0.3 e at most, in perchlorates, where our DFT code's match a calculation with all the electrons."}, "notes": ["A Bader charge is not an oxidation state: in a salt it's usually smaller, and in an alloy it also counts how the atoms share the space.", "Our own script averages the atoms' charges, and gives any maximum of the density on a bond between two like atoms of a non-metal or metalloid to those atoms.", "Electrons between the atoms, as in an electride, count as an atom's unless the density has a maximum there."], "caution": "The crystal's structure or ground state is in some doubt; see the notes after the results.", "structure": {"cell": {"a": 9.177, "b": 6.98, "c": 4.508, "beta": 108.31}, "sites": [["In", "4i", 0.3348, 0, 0.6362], ["Ga", "2a", 0, 0, 0], ["F", "4i", 0.1273, 0, 0.7552], ["F", "4i", 0.4124, 0, 0.2021], ["F", "8j", 0.1371, 0.1885, 0.2594]], "relaxed_in": "r²SCAN", "starting_structure": "a calculated one from the Alexandria database"}, "values": {"mean_charges_e": {"In": 2.0, "Ga": 2.19, "F": -0.77}, "mean_basin_volumes_Å3": {"In": 12.5, "Ga": 6.7, "F": 13.2}}, "ground_state": {"method": "r²SCAN", "program": "our DFT code", "energy_above_hull_meV_per_atom": 96, "magnetic_order": "none"}, "notes_on_the_results": {"notes": ["The remaining notes are on the crystal's structure and ground state.", "The ground state's Fermi level lies about 2.1 eV above a gap of about 3.5 eV, with 1 electron between them for every 11 atoms.", "In our runs, under 1% of the halogen-rich crystals that began from a measured structure were metals without moments. So the real crystal may distort, split its valences or take moments, and have a gap, though HSE06 seldom opened one in such a metal's own structure."]}, "run_times": {"this_property": ["Our DFT code, r²SCAN single point with Bader charges (11 atoms, 704 k-points): 12 s on 16 vCPUs (Intel Xeon)."]}}